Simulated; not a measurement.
{"formula": "LaCo13", "space_group": "Fm-3c", "property": "optical response and colour of a metal", "method": {"name": "r²SCAN", "program": "dft", "known_error": "In our tests on 21 metals, its reflectance near 633 nm missed the measured one by 4 percentage points in the median, but by 19 to 28 in copper, TiN and AuAl₂, and in an earlier test by 38 in VN."}, "notes": ["The spectrum is that of independent particles, without local fields or spin–orbit coupling. The free electrons' damping isn't calculated, but taken as 0.1 eV. The transitions between bands are smeared by 0.1 eV, and their lifetimes, which would smooth peaks and dips, are left out.", "A reflectance is a flat surface's at normal incidence, and the colour is that of its mirror reflection in daylight. They and ε are means over polarisations. The film is free-standing and has that mean ε, and the sunlight is AM1.5G. The sphere is far smaller than the wavelength, and a value for a range is a mean over photon energy. The dip is the lowest clear local minimum from 390 to 750 nm, and its place is only rough.", "These are the figures of the magnetic order that is given, and can change much with that order. The plasma energy and colour can be far off if the moments are false. r²SCAN misplaces the f levels of La, so the transitions from or to them are unreliable.", "The lowest plasmon is taken as the first energy at which ε₁ rises through zero with an ε₂ under 2, or under 5 if that zero is sharp. The strongest peak of energy loss can lie far higher. Over 8 eV ε₁ often grazes zero, so the plasmon can be many eV wide, and another zero could have counted. Its energy hasn't been tested against measurement.", "The remaining notes are on the crystal's structure and ground state.", "r²SCAN can give a metal moments that are too large, or that the real one lacks, and can choose the wrong order."], "structure": {"cell": {"a": 11.214}, "sites": [["La", "8a", 0.25, 0.25, 0.25], ["Co", "8b", 0, 0, 0], ["Co", "96i", 0, 0.118, 0.1782]], "relaxed_in": "r²SCAN", "starting_structure": "a measured one from the Crystallography Open Database"}, "values": {"unscreened_plasma_energy_of_free_electrons_eV": 3.32, "lowest_plasmon_eV": 9.48, "interband_onset_eV": null, "reflectance_percent": {"450 nm": 58, "550 nm": 55, "633 nm": 60, "650 nm": 60}, "permittivity_at_633_nm": {"ε1": -4.9, "ε2": 23}, "dip_in_reflectance": {"wavelength_nm": 550, "reflectance_percent": 55}, "interband_ε2": {"0.5 eV": 115, "0.75 eV": 74, "1 eV": 43, "1.25 eV": 30, "1.5 eV": 26, "2 eV": 22, "3 eV": 21, "5 eV": 5.2}, "plasmonic_quality_−ε1/ε2_at_633_nm": 0.21, "colour_CIELAB": {"L*": 80, "a*": 3, "b*": -1, "C*": 3}, "sunlight_absorbed_by_an_opaque_piece_percent": 35, "daylight_through_a_10_nm_film_percent": 20, "absorption_of_a_small_sphere_in_water_um2_per_um3": {"400 to 700 nm": 12, "700 to 1350 nm": 4.6}, "mean_interband_ε2_from_800_to_2500_nm": 51}, "ground_state": {"method": "r²SCAN", "program": "dft", "energy_above_hull_meV_per_atom": null, "magnetic_order": "ferromagnetic"}, "notes_on_the_results": {"notes": ["The DFT code found the electrons' ground state again for the spectrum, with its own PAW datasets, at the structure that an earlier build had relaxed. The spectrum's ε₁ includes, at each photon energy, the part from the empty bands above those that are summed, and from the atoms' cores where their datasets allow that.", "With the transitions between bands, the lowest plasmon lies at 9.48 eV, where the mean ε₁ rises through zero and ε₂, with the free electrons' part, is 1.9.", "The mean ε₂ of the transitions between bands is already over 1 at 0.3 eV, the lowest energy that is looked at, so no onset is given. A clear window, in which it stays under 1 just above the plasmon, is looked for only where the plasmon lies under 5 eV.", "The absorption of a small sphere of it in water has no strong, clear peak between 0.5 and 5 eV, but rises to 104 μm² per μm³ by 5 eV. The sphere's plasmon needs ε₁ near −3.5 and a small ε₂."]}, "run_times": {"this_property": ["r²SCAN single point with independent-particle optics (28 atoms, 7×7×7 k-mesh, 266 empty bands, k·p interpolation between the k-points, spin-polarised): 6.0 min on 16 vCPUs (Intel Xeon)."]}}